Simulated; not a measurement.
{"formula": "FeSi2", "space_group": "Cmce", "property": "sound speeds, the Debye temperature, and rough estimates of the thermal conductivity", "method": {"name": "Christoffel's equation for sound, starting from the crystal as relaxed in revPBE+D3", "program": "dft", "run_in": "revPBE+D3", "by_quantity": ["Debye temperature, longitudinal speed of sound, transverse speed of sound: revPBE+D3, from the elastic constants"], "in_general": "The elastic constants, from strained cells in the ground state's own method, give the speeds and the Debye temperature. Cahill's model gives the conductivity of a glass, and Slack's formula a rough one for the crystal, with no scattering calculated and the anharmonicity guessed from Poisson's ratio. In our test on 51 measured crystals, with r²SCAN's elastic constants, Slack's was typically off by a factor of 2.6, either way. The ground state's own program gives the stresses. Our own scripts fit the elastic constants to them, and apply the published formulas."}, "structure": {"cell": {"a": 9.68, "b": 7.662, "c": 7.694}, "sites": [["Fe", "8d", 0.2147, 0, 0], ["Fe", "8f", 0, 0.1906, 0.1855], ["Si", "16g", 0.1265, 0.0465, 0.7254], ["Si", "16g", 0.1288, 0.2254, 0.4478]], "relaxed_in": "revPBE+D3", "starting_structure": "a measured one from the Crystallography Open Database"}, "values": {"longitudinal_sound_speed_of_a_polycrystal_in_km/s": 8.77, "shear_sound_speed_of_a_polycrystal_in_km/s": 5.33, "Debye_mean_of_the_sound_speeds_in_km/s": 5.89, "highest_sound_speed_in_any_direction_in_km/s": 9.11, "lowest_sound_speed_in_any_direction_in_km/s": 5.13, "acoustic_impedance_of_a_polycrystal_in_MRayl": 45.8, "Debye_temperature_from_the_elastic_constants_in_K": 768, "least_lattice_thermal_conductivity_at_300_K_by_Cahill's_model_in_W/(m_K)": 1.48, "lattice_thermal_conductivity_at_300_K_by_Slack's_formula_in_W/(m_K)": 29.5}, "notes_on_the_results": {"notes": ["Sound, from the elastic constants by the DFT code's revPBE+D3: in a polycrystal 8.77 km/s lengthwise and 5.33 in shear, from a bulk modulus of 204 GPa, a shear modulus of 148 GPa and a density of 5.22 g/cm³. Its acoustic impedance is 45.8 MRayl.", "The three waves' speeds in km/s are 8.47, 5.22 and 5.13 along a; 9.08, 5.50 and 5.22 along b; 9.00, 5.50 and 5.13 along c. Over all directions they range from 5.13 to 9.11.", "Debye temperature: 768 K, from a mean speed of 5.89 km/s, which is over the single crystal's directions and weights the slowest waves most.", "Cahill's model gives 1.48 W/(m K) at 300 K for the conductivity that its lattice would have as a glass, which is roughly the least that it could have.", "Slack's formula gives 29 W/(m K) at 300 K, for 24 atoms in the primitive cell and a Grüneisen parameter of 1.31, which is only guessed from Poisson's ratio, 0.21. No scattering of phonons was calculated."]}, "run_times": {"this_calculation": ["revPBE+D3 relaxation in a fixed cell for the elastic constants, 6 runs (24 atoms, 192 k-points, 4 steps): 21 to 60 s each on 16 vCPUs, summing to 4.2 min."]}}